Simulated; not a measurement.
{"formula": "ZrNb2C3", "space_group": "Immm", "property": "optical response and colour of a metal", "method": {"name": "r²SCAN", "program": "dft", "known_error": "In our tests on 21 metals, its reflectance near 633 nm missed the measured one by 4 percentage points in the median, but by 19 to 28 in copper, TiN and AuAl₂, and in an earlier test by 38 in VN."}, "notes": ["The spectrum is that of independent particles, without local fields or spin–orbit coupling. The free electrons' damping isn't calculated, but taken as 0.1 eV. The transitions between bands are smeared by 0.1 eV, and their lifetimes, which would smooth peaks and dips, are left out.", "A reflectance is a flat surface's at normal incidence, and the colour is that of its mirror reflection in daylight. They and ε are means over polarisations. The film is free-standing and has that mean ε, and the sunlight is AM1.5G. The sphere is far smaller than the wavelength, and a value for a range is a mean over photon energy. The dip is the lowest clear local minimum from 390 to 750 nm, and its place is only rough.", "The lowest plasmon is taken as the first energy at which ε₁ rises through zero with an ε₂ under 2, or under 5 if that zero is sharp. The strongest peak of energy loss can lie far higher. Over 8 eV ε₁ often grazes zero, so the plasmon can be many eV wide, and another zero could have counted. Its energy hasn't been tested against measurement."], "values": {"unscreened_plasma_energy_of_free_electrons_eV": 6.11, "least_unscreened_plasma_energy_over_polarisations_eV": 5.52, "polarisation_of_plasmon_and_onset": "along b", "lowest_plasmon_eV": 17.35, "interband_onset_eV": null, "reflectance_percent": {"450 nm": 32, "550 nm": 30, "633 nm": 37, "650 nm": 39}, "permittivity_at_633_nm": {"ε1": 0.46, "ε2": 7.9}, "dip_in_reflectance": {"wavelength_nm": 520, "reflectance_percent": 30}, "interband_ε2": {"0.5 eV": 42, "0.75 eV": 25, "1 eV": 14, "1.25 eV": 11, "1.5 eV": 9.2, "2 eV": 7.2, "3 eV": 8.8, "5 eV": 12}, "colour_CIELAB": {"L*": 63, "a*": 7, "b*": -1, "C*": 7}, "sunlight_absorbed_by_an_opaque_piece_percent": 45, "daylight_through_a_10_nm_film_percent": 50, "width_of_hyperbolic_range_eV": 0.0, "absorption_of_a_small_sphere_in_water_um2_per_um3": {"400 to 700 nm": 15, "700 to 1350 nm": 9.7}, "mean_interband_ε2_from_800_to_2500_nm": 19}, "structure": {"cell": {"a": 3.217, "b": 4.556, "c": 9.652}, "sites": [["Zr", "2a", 0, 0, 0], ["Nb", "4i", 0, 0, 0.3347], ["C", "2d", 0.5, 0, 0.5], ["C", "4j", 0.5, 0, 0.1712]], "relaxed_in": "r²SCAN", "starting_structure": "a calculated one from the Alexandria database"}, "ground_state": {"method": "r²SCAN", "program": "dft", "energy_above_hull_meV_per_atom": 16, "magnetic_order": "none"}, "notes_on_the_results": {"notes": ["The free electrons' plasma energy is 6.11 eV (6.2 along a, 6.5 along b and 5.5 along c). The plasmon is given for light polarised along b, where the crystal conducts best. That polarisation's ε₁ first rises through zero at 1.88 eV, but with an ε₂ of 8.0 that is too damped to count as a plasmon. The lowest zero that is sharp, or has little loss, is the plasmon at 17.35 eV.", "Up to 8 eV, the mean ε₂ of the transitions between bands has a local peak of 18 at 4.0 eV. For light polarised along b, the ε₂ of the transitions between bands is already over 1 at 0.3 eV, the lowest energy that is looked at, so no onset is given. A clear window, in which it stays under 1 just above the plasmon, is looked for only where the plasmon lies under 5 eV.", "At 633 nm, by axis, ε is 1.4 + 8.1i along a, 0.92 + 7.7i along b and −0.91 + 7.8i along c. Depending on the polarisation, it reflects 35% along a, 36% along b and 41% along c, a contrast of 5 points by the unrounded values.", "Between 0.5 and 5 eV, a small sphere of it in water absorbs with its most prominent peak at 1.86 eV, where its cross-section for each volume is 22 μm² per μm³ and ε is −2.4 + 8.3i for the polarisation that absorbs most. By 5 eV that cross-section has risen further, to 40. The sphere's plasmon needs ε₁ near −3.5 and a small ε₂.", "From 7.44 eV to 7.91 eV, ε₁ is negative for one polarisation and positive for another, and that is the widest of several such stretches. But to count as hyperbolic it has to be larger in size than ε₂ in both, and no such range is 0.05 eV wide. Within that stretch it comes nearest at 7.76 eV, where ε is −2.4 + 7.6i along a, 0.58 + 7.4i along b and −0.33 + 7.0i along c."]}, "run_times": {"this_property": ["r²SCAN single point with independent-particle optics (6 atoms, 960 k-points, 39 empty bands): 8.1 min on 4 vCPUs (AMD EPYC)."]}}